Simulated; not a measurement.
{"formula": "CuAgAu2", "space_group": "I4/mmm", "property": "relaxed structure and formation energy", "method": {"name": "r²SCAN", "program": "dft", "known_error": "On alloys and other crystals with few anions or none in our tests, it missed measured formation enthalpies by 0.05 eV per atom and volumes by 1.5% on average. Its competing phases and elements may have used any of our builds. Put on one zero, their energies agreed within 0.13 meV per atom in nine of ten, but about one magnetic run in fifty ended in another state."}, "notes": ["A learned potential took the relaxation's first steps, and DFT finished it. No distortion of lower symmetry was looked for, except any that an order of spins or orbitals brings, so the crystal may be unstable against one.", "The values with spin–orbit coupling rest on a further run, with no atom moved. All the others leave it out.", "The hull is built from a list of measured and predicted phases of these elements, in the same method. Most of those were relaxed by a learned potential and then loosely by DFT, which in a few left the potential's cell as it was.", "In our tests the cohesive energies of 22 transition metals missed by 0.4 eV per atom on average, and a compound carries its elements' errors in proportion.", "The states at the Fermi level are averaged over about 0.1 eV.", "The formation energy is relative to fcc Cu, fcc Ag and fcc Au."], "values": {"formation_energy_eV_per_atom": -0.024, "energy_above_hull_meV_per_atom": 45, "cohesive_energy_eV_per_atom": 3.43, "band_gap_eV": 0.0, "states_at_fermi_level_per_eV_per_atom": 0.26, "unenhanced_sommerfeld_coefficient_mJ_per_K2_per_mol_of_atoms": 0.61, "density_g_per_cm3": 14.65, "volume_Å3_per_atom": 16.02, "magnetic_order": "none", "formation_energy_with_spin_orbit_eV_per_atom": -0.031, "band_gap_with_spin_orbit_eV": 0.0, "states_at_fermi_level_with_spin_orbit_per_eV_per_atom": 0.26, "dimensions_of_bonding": 3, "is_polar": false, "nearest_neighbours_Å": {"Ag–Au": 2.82, "Cu–Au": 2.82}, "neighbours": {"Cu": "8 Au at 2.82 Å and 4 Ag at 2.84 Å [cuboctahedron]", "Ag": "8 Au at 2.82 Å and 4 Cu at 2.84 Å [cuboctahedron]", "Au": "4 Cu at 2.82 Å, 4 Ag at 2.82 Å and 4 Au at 2.84 Å [cuboctahedron]"}, "lowest_mixture_of_other_formulas": [{"formula": "Cu4AgAu5", "space_group": "P4/mmm", "share_of_atoms": 0.625, "formation_energy_eV_per_atom": -0.061, "structure_is_from": "Alexandria"}, {"formula": "AgAu", "space_group": "P4/mmm", "share_of_atoms": 0.375, "formation_energy_eV_per_atom": -0.079, "structure_is_by_analogy": true}], "energy_above_that_mixture_meV_per_atom": 43}, "structure": {"cell": {"a": 4.015, "c": 7.951}, "sites": [["Cu", "2a", 0, 0, 0], ["Ag", "2b", 0, 0, 0.5], ["Au", "4d", 0, 0.5, 0.25]], "relaxed_in": "r²SCAN", "before_relaxation": {"source": "a calculated one from the Alexandria database", "space_group": "I4/mmm", "cell": {"a": 4.054, "c": 8.093}, "sites": [["Cu", "2a", 0, 0, 0], ["Ag", "2b", 0, 0, 0.5], ["Au", "4d", 0, 0.5, 0.25]]}}, "notes_on_the_results": {"notes": ["The crystal lies 45 meV per atom above another structure of this formula, one from Alexandria in space group P4/mmm. That structure has a formation energy of −0.069 eV per atom and 16.0 Å³ per atom, and is listed with 4 atoms in its primitive cell. On its own mesh of k-points, that structure's gap is zero in r²SCAN.", "No lower state came from starting with parallel spins."]}, "run_times": {"relaxation_and_ground_state": ["The learned potential PET-MAD, first guess at the structure, which DFT may not use (4 atoms): 11 s on 4 vCPUs (AMD EPYC).", "r²SCAN single point, 4 runs (4 atoms): from 8 s to 11 s (both of those: 576 k-points, spin-polarised, light settings) on 4 vCPUs (Intel Xeon), summing to 36 s.", "r²SCAN relaxation (4 atoms, 600 k-points, 6 steps): 18 s on 4 vCPUs (Intel Xeon).", "r²SCAN relaxation (4 atoms, 3,456 k-points, 6 steps): 18 s on 16 vCPUs (Intel Xeon).", "r²SCAN single point with band energies (4 atoms, 800 k-points, bands at 301 k-points): 19 s on 4 vCPUs (Intel Xeon).", "r²SCAN single point with density of states (4 atoms, 2,000 k-points): 24 s on 4 vCPUs (Intel Xeon).", "r²SCAN+SOC single point with density of states (4 atoms, 2,000 k-points): 32 s on 16 vCPUs (Intel Xeon).", "Together these used 21 vCPU-minutes."]}}